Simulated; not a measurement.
{"molecule": "TaCl2(NH2)", "what": "How amidodichlorotantalum ionises, takes up an electron and breaks into ions, in the gas", "formula": "H2Cl2NTa", "ligands": {"NH2": "amido"}, "about": "Each species is calculated as one molecule in vacuum, in its lowest form found. Molecules are chosen to fill series, and some have never been made.", "series": ["The ions of MCl2(NH2), in the gas", "The ions of TaCl2X, in the gas", "The ions of TaClₙ(NH2), in the gas", "The ions of TaCl₃₋ₙ(NH2)ₙ, in the gas", "Ions by the loss of Cl from MCl2(NH2), in the gas", "Ions by the loss of Cl from TaCl2X, in the gas", "Ions by the loss of Cl from TaClₙ(NH2), in the gas", "Ions by the loss of NH2 from MCl2(NH2), in the gas", "Ions by the loss of X from TaCl2X, in the gas", "Ions by the loss of NH2 from TaClₙ(NH2), in the gas"], "method": {"program": "PySCF 2.15.1, with density fitting. Our own code converges most of its orbitals, by direct minimisation, moves the atoms, and does some of its sums in a faster order.", "structures": "Relaxed in ωB97X-D3(BJ) and def2-TZVP (def2-SVP on C and H past 12 atoms), with core potentials beyond Kr, and with diffuse s and p functions for an anion. Differences of its forces gave the harmonic vibrations. Hirshfeld's charges and spins rest on spherical, spin-restricted Hartree–Fock atoms in their ground configurations, with fractional fillings.", "search": "A neutral's shapes, conformers and spins were searched with the learned potential OrbMol-v2, and then with DFT. Each ion was relaxed in its likely spins, first in def2-SVP, from the neutral's structure, from forms that the potential proposed and, with up to 8 atoms, from stretched and bent ones. It's the lowest form that any start reached, even if its bonds changed. Other isomers weren't searched for, and may lie lower.", "energies": "Differences of single points on those structures, with all electrons and scalar relativity (X2C), in x2c-TZVPPall with diffuse s, p and d functions (on H, x2c-TZVPall with a diffuse s). Each electronic state is the lowest found in ωB97X-D3(BJ), and the other methods start from it. Open shells are unrestricted, and so is a singlet where that was found to lower it. The main method is ωB97M-V, whose VV10 term is added after convergence, and B2GP-PLYP is a double hybrid. Each species has the spin that is lowest in ωB97M-V, unless all three other functionals put another lower. PBE0, and r²SCAN more so, tend to spread a hole or an extra electron too widely, which makes such ions too stable. An anion counts only if it holds its electron, in ωB97M-V and at its own structure, since the energy of one that doesn't depends on the basis.", "CCSD(T)": "On BHandHLYP's determinant of the same state, in x2c-QZVPPall with diffuse s to f functions (on H, x2c-TZVPPall with diffuse s and p). The empty orbitals are cut to the natural ones with fillings over about 10⁻⁴, and MP2 adds the rest. The valence is correlated, with the outer core of groups 1 to 12 and the filled d shell of groups 13 and 14. It isn't extrapolated to a complete basis.", "shared_terms": "Every method's value includes the same spin–orbit shift, from two-component X2C with Boettger's screening, in a split-valence basis, with 30% exact and 70% non-collinear Slater exchange, whose spin part is scaled where a transition metal's spin would otherwise change. In tests that scaling itself lowered a state by up to 0.14 eV (2% of an ionisation energy), and which states had it isn't recorded. The shift can also miss much of a degenerate level's lowering, which matters most in small radicals of heavy metals. Adiabatic values and thresholds are for 0 K, with the same unscaled zero-point energies. Vertical ones have none. An affinity is positive where the anion lies below the neutral.", "neutrals_whose_search_was_refined_in_PBE0-D3(BJ)_in_dft": ["TaCl2", "NH2"]}, "checks_against_measurements": ["On 24 measured vertical ionisation energies of transition metals' compounds (d⁰ and d¹⁰ halides and oxides, metallocenes and two carbonyls), ωB97M-V is off by a mean of 0.22 eV (2.3%), which passes the limit of 5% that was set beforehand, as do its trends. It had no case like this one, so this counts as unchecked.", "On 23 measured adiabatic ionisation energies of transition metals' compounds (small oxides, carbonyls, Cp compounds and three monofluorides), ωB97M-V is off by a mean of 0.22 eV (2.9%), which passes the limit of 5% that was set beforehand, as do its trends. It had no case like this one, so this counts as unchecked.", "On 36 measured adiabatic electron affinities of transition metals' compounds (mostly oxides and carbonyls, with only two halides), ωB97M-V is off by a mean of 0.20 eV (9.8%), which passes the limit of 12% that was set beforehand, as do its trends. It had no case like this one, so this counts as unchecked.", "On 14 measured vertical detachment energies (two thirds of them of metal halides' closed-shell anions), ωB97M-V is off by a mean of 0.13 eV (2.7%), but that is too few to judge. It gave no value for 1 more. Its mean signed error is -2.0%, and its largest is 0.22 eV. Its differences between related molecules are 17% off, and 5 of the 5 that are clearly not zero have the right sign. The other methods' mean errors are PBE0-D3(BJ) 11.1% on 14, r²SCAN-D4 15.0% on 14, B2GP-PLYP-D3(BJ) 5.4% on 14, CCSD(T) 1.2% on 14.", "On 16 measured thresholds of dissociative ionisation (of halomethanes, three hydrides and three carbonyls), ωB97M-V is off by a mean of 0.25 eV (2.1%), which passes the limit of 3% that was set beforehand, as do its trends. It had no case like this one, so this counts as unchecked.", "Vertical affinities and the other thresholds have no check of their own."], "check_of_the_search": "120 of these molecules, of up to 25 atoms, were drawn at random and calculated again from other starts, with twice the search. Of 63 main-group ones, 59 kept their ionisation energies and adiabatic affinity within 0.05 eV (about 0.5% of an ionisation energy), and in 1 a value changed by over 0.2 eV or only one search found the ion. Of 57 with a transition metal, 54 kept their ionisation energies and adiabatic affinity within 0.05 eV (about 0.5% of an ionisation energy), and in none a value changed by over 0.2 eV or only one search found the ion.", "check_in_a_second_code": "Psi4 1.11 repeated ωB97M-V's single points for 56 small molecules drawn at random, from its own first guess and with no search for the electronic state. Of 99 adiabatic ionisation energies and affinities, 88 agree within 0.02 eV (about 0.2% of an ionisation energy, or 1% of an affinity), and 9 differ by over 0.1 eV. In 8 of those Psi4's total energies are the higher, as they would be if it stopped in a higher state. The median difference is 0.3 meV. ", "doubts": ["Some of these results are doubtful; see the notes after them."], "ionisation": {"vertical_ionisation_energy": {"eV": {"ωB97M-V": 7.53, "PBE0-D3(BJ)": 7.4, "r²SCAN-D4": 7.39, "B2GP-PLYP-D3(BJ)": 7.37, "CCSD(T)": 7.43}, "agreement": "They agree on its sign, and span 0.16 eV (2% of ωB97M-V's).", "of_which_eV": {"spin–orbit": 0.14}}, "adiabatic_ionisation_energy": {"eV": {"ωB97M-V": 7.01, "PBE0-D3(BJ)": 6.86, "r²SCAN-D4": 6.84, "B2GP-PLYP-D3(BJ)": 6.85, "CCSD(T)": 6.91}, "agreement": "They agree on its sign, and span 0.17 eV (2% of ωB97M-V's).", "of_which_eV": {"zero-point": 0.04, "spin–orbit": 0.14}}, "the_ion's_relaxation_from_the_neutral's_structure_in_ωB97M-V_eV": -0.56, "the_orbital_that_is_emptied_in_ωB97M-V": {"percent_on": {"Ta 5d": 71, "Ta 6s": 25}, "rms_radius_Å": 1.5, "note": "One of the two states is a broken-symmetry singlet, which can make this orbital too local.", "without_that_electron_it_is_a": "doublet"}}, "attachment": {"vertical_electron_affinity": {"eV": {"ωB97M-V": 0.72, "PBE0-D3(BJ)": 0.75, "r²SCAN-D4": 0.66, "B2GP-PLYP-D3(BJ)": 0.84, "CCSD(T)": 0.92}, "agreement": "They agree on its sign, and span 0.26 eV (36% of ωB97M-V's).", "of_which_eV": {"spin–orbit": -0.09}}, "adiabatic_electron_affinity": {"eV": {"ωB97M-V": 0.83, "PBE0-D3(BJ)": 0.81, "r²SCAN-D4": 0.73, "B2GP-PLYP-D3(BJ)": 0.91, "CCSD(T)": 1.02}, "agreement": "They agree on its sign, and span 0.29 eV (35% of ωB97M-V's).", "of_which_eV": {"zero-point": 0.01, "spin–orbit": -0.1}}, "anion's_vertical_detachment_energy": {"eV": {"ωB97M-V": 1.1, "PBE0-D3(BJ)": 0.96, "r²SCAN-D4": 0.94, "B2GP-PLYP-D3(BJ)": 1.13, "CCSD(T)": 1.2}, "agreement": "They agree on its sign, and span 0.26 eV (24% of ωB97M-V's).", "of_which_eV": {"spin–orbit": 0.03}}, "the_ion's_relaxation_from_the_neutral's_structure_in_ωB97M-V_eV": -0.09, "the_extra_electron's_orbital_in_the_relaxed_anion_in_ωB97M-V": {"percent_on": {"Ta 5d": 54, "Ta 6s": 39, "beyond the free atoms' filled and partly filled shells": 5}, "rms_radius_Å": 2.1, "without_that_electron_it_is_a": "triplet"}}, "breaking": {"a_threshold_is": "The least energy that an electron has to bring, for two parts at rest in their lowest forms. An ion can appear later than that, since no barrier or rate of breaking is calculated, and attachment happens only at the molecule's resonances, which aren't calculated either. A negative threshold means that the step gives out energy. To break a bond into neutrals or an ion pair, an electron usually has to excite the molecule first, which can take several eV more than the energy given. Only the breaks that are listed were calculated, and another, such as one within a ligand or the loss of H2 or HX, may need less.", "breaks": [{"parts": [{"species": "TaCl(NH2)", "name": "amidochlorotantalum", "spins": {"TaCl(NH2)": "doublet", "TaCl(NH2)⁺": "triplet", "TaCl(NH2)⁻": "triplet"}, "in_ωB97M-V_eV": {"adiabatic ionisation energy": 7.23, "adiabatic electron affinity": 0.87}}, {"species": "Cl", "name": "chlorine atom", "spins": {"Cl": "doublet", "Cl⁺": "triplet", "Cl⁻": "singlet"}, "in_ωB97M-V_eV": {"adiabatic ionisation energy": 12.99, "adiabatic electron affinity": 3.59}}], "thresholds": [{"bond dissociation energy at 0 K": "TaCl2(NH2) → TaCl(NH2) + Cl", "eV": {"ωB97M-V": 4.89, "PBE0-D3(BJ)": 4.95, "r²SCAN-D4": 5.04, "B2GP-PLYP-D3(BJ)": 4.96, "CCSD(T)": 4.84}, "agreement": "They agree on its sign, and span 0.20 eV (4% of ωB97M-V's).", "of_which_eV": {"zero-point": -0.04, "spin–orbit": -0.11}}, {"dissociative ionisation": "e⁻ + TaCl2(NH2) → TaCl(NH2)⁺ + Cl + 2 e⁻", "eV": {"ωB97M-V": 12.12, "PBE0-D3(BJ)": 11.96, "r²SCAN-D4": 12.06, "B2GP-PLYP-D3(BJ)": 12.03, "CCSD(T)": 12.05}, "agreement": "They agree on its sign, and span 0.16 eV (1% of ωB97M-V's).", "of_which_eV": {"zero-point": -0.02, "spin–orbit": 0.0}, "dissociation_energy_of_TaCl2(NH2)⁺_into_these_in_ωB97M-V_eV": 5.12}, {"dissociative ionisation": "e⁻ + TaCl2(NH2) → TaCl(NH2) + Cl⁺ + 2 e⁻", "eV": {"ωB97M-V": 17.88, "PBE0-D3(BJ)": 17.92, "r²SCAN-D4": 18.07, "B2GP-PLYP-D3(BJ)": 17.85, "CCSD(T)": 17.74}, "agreement": "They agree on its sign, and span 0.33 eV (2% of ωB97M-V's).", "of_which_eV": {"zero-point": -0.04, "spin–orbit": -0.08}, "dissociation_energy_of_TaCl2(NH2)⁺_into_these_in_ωB97M-V_eV": 10.87}, {"dissociative attachment": "e⁻ + TaCl2(NH2) → TaCl(NH2)⁻ + Cl", "eV": {"ωB97M-V": 4.02, "PBE0-D3(BJ)": 4.13, "r²SCAN-D4": 4.41, "B2GP-PLYP-D3(BJ)": 4.06, "CCSD(T)": 3.86}, "agreement": "They agree on its sign, and span 0.55 eV (14% of ωB97M-V's).", "of_which_eV": {"zero-point": -0.08, "spin–orbit": 0.07}, "dissociation_energy_of_TaCl2(NH2)⁻_into_these_in_ωB97M-V_eV": 4.85}, {"dissociative attachment": "e⁻ + TaCl2(NH2) → TaCl(NH2) + Cl⁻", "eV": {"ωB97M-V": 1.31, "PBE0-D3(BJ)": 1.43, "r²SCAN-D4": 1.47, "B2GP-PLYP-D3(BJ)": 1.45, "CCSD(T)": 1.31}, "agreement": "They agree on its sign, and span 0.16 eV (12% of ωB97M-V's).", "of_which_eV": {"zero-point": -0.04, "spin–orbit": -0.07}, "dissociation_energy_of_TaCl2(NH2)⁻_into_these_in_ωB97M-V_eV": 2.13}, {"ion pair": "e⁻ + TaCl2(NH2) → TaCl(NH2)⁺ + Cl⁻ + e⁻", "eV": {"ωB97M-V": 8.54, "PBE0-D3(BJ)": 8.44, "r²SCAN-D4": 8.49, "B2GP-PLYP-D3(BJ)": 8.52, "CCSD(T)": 8.53}, "agreement": "They agree on its sign, and span 0.10 eV (1% of ωB97M-V's).", "of_which_eV": {"zero-point": -0.02, "spin–orbit": 0.04}}]}, {"parts": [{"species": "TaCl2", "name": "tantalum dichloride", "spins": {"TaCl2": "quartet", "TaCl2⁺": "triplet", "TaCl2⁻": "triplet"}, "in_ωB97M-V_eV": {"adiabatic ionisation energy": 7.72, "adiabatic electron affinity": 1.7}}, {"species": "NH2", "name": "amino radical", "spins": {"NH2": "doublet", "NH2⁺": "triplet", "NH2⁻": "singlet"}, "in_ωB97M-V_eV": {"adiabatic ionisation energy": 11.11, "adiabatic electron affinity": 0.67}}], "thresholds": [{"bond dissociation energy at 0 K": "TaCl2(NH2) → TaCl2 + NH2", "eV": {"ωB97M-V": 4.57, "PBE0-D3(BJ)": 4.33, "r²SCAN-D4": 4.39, "B2GP-PLYP-D3(BJ)": 4.48, "CCSD(T)": 4.39}, "agreement": "They agree on its sign, and span 0.24 eV (5% of ωB97M-V's).", "of_which_eV": {"zero-point": -0.15, "spin–orbit": 0.17}}, {"dissociative ionisation": "e⁻ + TaCl2(NH2) → TaCl2⁺ + NH2 + 2 e⁻", "eV": {"ωB97M-V": 12.28, "PBE0-D3(BJ)": 12.09, "r²SCAN-D4": 12.08, "B2GP-PLYP-D3(BJ)": 12.19, "CCSD(T)": 12.21}, "agreement": "They agree on its sign, and span 0.20 eV (2% of ωB97M-V's).", "of_which_eV": {"zero-point": -0.14, "spin–orbit": 0.06}, "dissociation_energy_of_TaCl2(NH2)⁺_into_these_in_ωB97M-V_eV": 5.28}, {"dissociative ionisation": "e⁻ + TaCl2(NH2) → TaCl2 + NH2⁺ + 2 e⁻", "eV": {"ωB97M-V": 15.67, "PBE0-D3(BJ)": 15.42, "r²SCAN-D4": 15.47, "B2GP-PLYP-D3(BJ)": 15.56, "CCSD(T)": 15.52}, "agreement": "They agree on its sign, and span 0.25 eV (2% of ωB97M-V's).", "of_which_eV": {"zero-point": -0.21, "spin–orbit": 0.17}, "dissociation_energy_of_TaCl2(NH2)⁺_into_these_in_ωB97M-V_eV": 8.67}, {"dissociative attachment": "e⁻ + TaCl2(NH2) → TaCl2⁻ + NH2", "eV": {"ωB97M-V": 2.87, "PBE0-D3(BJ)": 2.98, "r²SCAN-D4": 3.19, "B2GP-PLYP-D3(BJ)": 2.92, "CCSD(T)": 2.77}, "agreement": "They agree on its sign, and span 0.42 eV (15% of ωB97M-V's).", "of_which_eV": {"zero-point": -0.15, "spin–orbit": 0.11}, "dissociation_energy_of_TaCl2(NH2)⁻_into_these_in_ωB97M-V_eV": 3.69}, {"dissociative attachment": "e⁻ + TaCl2(NH2) → TaCl2 + NH2⁻", "eV": {"ωB97M-V": 3.9, "PBE0-D3(BJ)": 3.79, "r²SCAN-D4": 3.85, "B2GP-PLYP-D3(BJ)": 3.84, "CCSD(T)": 3.67}, "agreement": "They agree on its sign, and span 0.23 eV (6% of ωB97M-V's).", "of_which_eV": {"zero-point": -0.16, "spin–orbit": 0.17}, "dissociation_energy_of_TaCl2(NH2)⁻_into_these_in_ωB97M-V_eV": 4.72}, {"ion pair": "e⁻ + TaCl2(NH2) → TaCl2⁺ + NH2⁻ + e⁻", "eV": {"ωB97M-V": 11.61, "PBE0-D3(BJ)": 11.55, "r²SCAN-D4": 11.55, "B2GP-PLYP-D3(BJ)": 11.54, "CCSD(T)": 11.49}, "agreement": "They agree on its sign, and span 0.12 eV (1% of ωB97M-V's).", "of_which_eV": {"zero-point": -0.15, "spin–orbit": 0.06}}]}], "notes": ["In ωB97M-V the lowest dissociative ionisation here is e⁻ + TaCl2(NH2) → TaCl(NH2)⁺ + Cl + 2 e⁻, at 12.12 eV. It's the lowest in the other methods too.", "In ωB97M-V the lowest dissociative attachment here is e⁻ + TaCl2(NH2) → TaCl(NH2) + Cl⁻, at 1.31 eV. It's the lowest in the other methods too."]}, "structures": [{"species": "TaCl2(NH2)", "spin": "singlet", "⟨S²⟩_in_ωB97M-V": 0.53, "spins_relaxed": ["singlet", "triplet"], "electronic_energies_of_other_low_spins_over_this_one_eV": {"triplet": {"ωB97M-V": 0.07, "PBE0-D3(BJ)": -0.06, "r²SCAN-D4": 0.01, "B2GP-PLYP-D3(BJ)": 0.01}}, "starts_relaxed": {"by the learned potential": 50, "by DFT": 10}, "in_ωB97X-D3(BJ)": {"parts": [{"part": "Ta", "count": 1, "Hirshfeld_charge_e": 0.41, "Hirshfeld_spin": 0.0}, {"part": "Cl", "count": 2, "distances_Å": {"Ta–Cl": 2.281}, "Hirshfeld_charge_e": -0.17, "Hirshfeld_spin": 0.0}, {"part": "NH2", "count": 1, "distances_Å": {"Ta–N": 1.945}, "Hirshfeld_charge_e": -0.07, "Hirshfeld_spin": 0.0}], "angles_degrees": {"Cl–Ta–Cl": [128], "Cl–Ta–N": [116]}, "zero_point_energy_eV": 0.726, "harmonic_wavenumbers_cm⁻¹": "83 90 146 192 390 408 489 494 694 1522 3555 3646", "atoms_Å": "Ta 0.000 0.000 0.000; Cl 0.627 -2.156 -0.400; Cl -0.628 1.598 -1.503; N 0.005 0.550 1.865; H 0.799 0.963 2.338; H -0.786 0.462 2.490"}}, {"species": "TaCl2(NH2)⁺", "spin": "doublet", "⟨S²⟩_in_ωB97M-V": 0.75, "starts_relaxed": {"by the learned potential": 22, "by DFT": 7}, "in_ωB97X-D3(BJ)": {"parts": [{"part": "Ta", "count": 1, "Hirshfeld_charge_e": 0.85, "Hirshfeld_spin": 0.99}, {"part": "Cl", "count": 2, "distances_Å": {"Ta–Cl": 2.218}, "Hirshfeld_charge_e": 0.02, "Hirshfeld_spin": 0.01}, {"part": "NH2", "count": 1, "distances_Å": {"Ta–N": 1.902}, "Hirshfeld_charge_e": 0.11, "Hirshfeld_spin": -0.01}], "angles_degrees": {"Cl–Ta–Cl": [126], "Cl–Ta–N": [117]}, "zero_point_energy_eV": 0.761, "harmonic_wavenumbers_cm⁻¹": "59 98 155 378 455 463 574 702 771 1546 3500 3582", "atoms_Å": "Ta 0.000 0.000 0.000; Cl 0.110 -2.175 -0.418; Cl -0.099 1.625 -1.506; N -0.006 0.523 1.829; H -0.053 1.483 2.165; H 0.039 -0.115 2.622"}}, {"species": "TaCl2(NH2)⁻", "spin": "doublet", "⟨S²⟩_in_ωB97M-V": 0.76, "spins_relaxed": ["doublet", "quartet"], "electronic_energies_of_other_low_spins_over_this_one_eV": {"quartet": {"ωB97M-V": 0.12, "PBE0-D3(BJ)": -0.06, "r²SCAN-D4": -0.02, "B2GP-PLYP-D3(BJ)": 0.21}}, "starts_relaxed": {"by the learned potential": 44, "by DFT": 14}, "in_ωB97X-D3(BJ)": {"parts": [{"part": "Ta", "count": 1, "Hirshfeld_charge_e": -0.08, "Hirshfeld_spin": 0.9}, {"part": "Cl", "count": 2, "distances_Å": {"Ta–Cl": 2.352}, "Hirshfeld_charge_e": -0.33, "Hirshfeld_spin": 0.02}, {"part": "NH2", "count": 1, "distances_Å": {"Ta–N": 1.983}, "Hirshfeld_charge_e": -0.26, "Hirshfeld_spin": 0.06}], "angles_degrees": {"Cl–Ta–Cl": [141], "Cl–Ta–N": [109]}, "zero_point_energy_eV": 0.712, "harmonic_wavenumbers_cm⁻¹": "79 85 100 329 330 341 446 543 623 1529 3496 3579", "atoms_Å": "Ta 0.000 0.000 0.000; Cl 0.694 -2.247 0.020; Cl -0.682 1.698 -1.478; N -0.022 0.698 1.857; H 0.768 1.144 2.309; H -0.823 0.653 2.477"}}], "notes_on_the_results": {"doubts": ["The methods disagree on the spin of TaCl2(NH2): the triplet is lower in PBE0-D3(BJ), by up to 0.06 eV. The relaxed TaCl2(NH2) is taken as the singlet in every method.", "In ωB97M-V, TaCl2(NH2) is a mixture of spins (⟨S²⟩ is 0.53, against 0.00 for a pure singlet), and no energy is corrected for that.", "The methods disagree on the spin of TaCl2(NH2)⁻: the quartet is lower in PBE0-D3(BJ) and r²SCAN-D4, by up to 0.06 eV. The relaxed TaCl2(NH2)⁻ is taken as the doublet in every method.", "The methods disagree on the spin of TaCl(NH2): the quartet is lower in PBE0-D3(BJ) and r²SCAN-D4, by up to 0.13 eV. The relaxed TaCl(NH2) is taken as the doublet in every method.", "In ωB97M-V, TaCl(NH2) is a mixture of spins (⟨S²⟩ is 0.95, against 0.75 for a pure doublet), and no energy is corrected for that.", "The singlet of TaCl(NH2)⁺ lies too close to its triplet to be sure of its spin.", "The methods disagree on the spin of TaCl(NH2)⁻: the singlet is lower in r²SCAN-D4, by up to 0.06 eV. The relaxed TaCl(NH2)⁻ is taken as the triplet in every method.", "The methods disagree on the spin of TaCl2: the doublet is lower in ωB97M-V, by up to 0.03 eV. The relaxed TaCl2 is taken as the quartet in every method.", "The methods disagree on the spin of TaCl2⁻: the singlet is lower in r²SCAN-D4, by up to 0.10 eV. The relaxed TaCl2⁻ is taken as the triplet in every method."]}, "run_times": ["search over shapes, conformers and spins, with the learned potential OrbMol-v2, 2 runs (5 to 6 atoms): 15 to 28 s each on 4 vCPUs (AMD EPYC, Intel Xeon).", "ωB97X-D3(BJ) relaxations of a neutral species, with its vibrations, and its single points in four functionals and with spin–orbit coupling, and its ions at that structure, its Hartree–Fock orbitals and its dipole in small fields, in PySCF, 5 runs (1 to 6 atoms): 20 to 1,922 s each on 4 vCPUs (AMD EPYC).", "CCSD(T) in a quadruple-zeta basis, in PySCF, 6 runs (6 atoms): 449 to 958 s each on 16 vCPUs (AMD EPYC, Intel Xeon).", "search over the ions' shapes, conformers and spins, with the learned potential OrbMol-v2, 4 runs (3 to 6 atoms): 16 to 35 s each on 4 vCPUs (AMD EPYC).", "ωB97X-D3(BJ) relaxations of a cation, with its vibrations, and its single points in four functionals and with spin–orbit coupling, in PySCF, 5 runs (1 to 6 atoms): 14 to 826 s each on 4 vCPUs (AMD EPYC, Intel Xeon).", "ωB97X-D3(BJ) relaxations of an anion, with its vibrations, and its single points in four functionals and with spin–orbit coupling, in PySCF, 5 runs (1 to 6 atoms): 13 to 1,541 s each on 4 vCPUs (AMD EPYC).", "CCSD(T) in a quadruple-zeta basis, in PySCF, 12 runs (3 to 5 atoms): 155 to 447 s each on 8 vCPUs (AMD EPYC, Intel Xeon).", "CCSD(T) in a quadruple-zeta basis, in PySCF, 6 runs (1 to 3 atoms): 6 to 10 s each on 4 vCPUs (AMD EPYC).", "a repeat of two charges' ωB97M-V single points, for the orbital between them, in PySCF, 2 runs (6 atoms): 69 to 78 s each on 4 vCPUs (AMD EPYC)."]}